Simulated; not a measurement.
{"formula": "Mn2Al5", "space_group": "P6_3/mmc", "property": "Bader charges", "method": {"name": "r²SCAN, with Bader's analysis of the density", "program": "our DFT code", "known_error": "In our tests on over 100 crystals, our DFT code's and VASP's mean charges of an element differed by 0.01 e in the median, and by about 0.3 e at most, in perchlorates, where our DFT code's match a calculation with all the electrons."}, "notes": ["Sites are numbered by element in the order of the structure's list, and are given only where an element's atoms differ by 0.05 e or more.", "A Bader charge is not an oxidation state: in a salt it's usually smaller, and in an alloy it also counts how the atoms share the space.", "Our own script averages the atoms' charges, and gives any maximum of the density on a bond between two like atoms of a non-metal or metalloid to those atoms.", "Electrons between the atoms, as in an electride, count as an atom's unless the density has a maximum there.", "The remaining notes are on the crystal's structure and ground state.", "r²SCAN can give a metal moments that are too large, or that the real one lacks, and can choose the wrong order."], "caution": "The crystal's structure or ground state is in some doubt; see the notes after the results.", "values": {"mean_charges_e": {"Mn": -2.08, "Al": 0.83}, "charges_of_unlike_sites_e": {"Mn1": -3.46, "Mn2": -1.62, "Al1": 0.66, "Al2": 0.96, "Al3": 0.8}, "mean_basin_volumes_Å3": {"Mn": 21.9, "Al": 11.7}}, "structure": {"cell": {"a": 7.628, "c": 8.136}, "sites": [["Mn", "2c", "1/3", "2/3", 0.25], ["Mn", "6h", 0.8823, 0.7646, 0.25], ["Al", "2a", 0, 0, 0], ["Al", "6h", 0.5349, 0.0698, 0.25], ["Al", "12k", 0.1983, 0.3966, 0.0475]], "relaxed_in": "r²SCAN", "starting_structure": "a calculated one from the Alexandria database"}, "ground_state": {"method": "r²SCAN", "program": "our DFT code", "energy_above_hull_meV_per_atom": 12, "magnetic_order": "antiferromagnetic"}, "notes_on_the_results": {"notes": ["The remaining notes are on the crystal's structure and ground state.", "Learned potentials relaxed some other structures of this formula and put them higher, and DFT didn't calculate them, so one may still be lower."]}, "run_times": {"this_property": ["Our DFT code, r²SCAN single point with Bader charges (28 atoms, 294 k-points, spin-polarised): 80 s on 16 vCPUs (AMD EPYC)."]}}